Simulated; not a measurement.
{"material": "amorphous SiO₂/largely crystalline HfO₂ with an oxide layer of 75% V and 25% Ti", "family": "dipole layers between amorphous silica and largely crystalline hafnia", "design": {"dopant": "V", "codopant": "Ti", "share": 25}, "added_cations_1e14_per_cm2": {"Ti": 1.81, "V": 5.44}, "method": "Learned potentials made this structure. NEP89 quenched the two films, and PET-MAD relaxed them, and then, with every mass set to 25 u, melted the middle of the stack at 5000 K, held it at 3200 K for 4.5 ps, cooled it to 1400 K in 9 ps and then to 100 K, and relaxed it. r²SCAN at 500 eV (PAW, Γ point, dipole correction) then relaxed it for up to 12 steps, towards 0.12 eV/Å. Atoms tagged 0 stayed where the potentials put them, and those tagged 2 moved as one body. The undoped stacks' and crystalline oxides' values were calculated beforehand in the DFT code, with the same PAW files. A threshold shift is the vacuum step of a blank, which is the same stack with a layer of HfO₂, less this stack's.", "check_against_measurements": "This method missed its check: for six elements, differences between mean shifts were 0.32 V off, where 0.25 was allowed and predicting no change gives 0.44. That supports a large change's direction, and not its size. The other quantities are unchecked. Measured with Ti alone, in other stacks: about +0.25 V for 1 nm of its oxide (Maeng et al., Applied Physics Letters 96, 082905, 2010). No measured shift was compared for V.", "limits": "There is no silicon channel, gate metal or fixed charge, and the layer was put at the interface by hand. The potentials have no explicit long-range electrostatics. PET-MAD's energies favour large dipoles more than r²SCAN's do, so it probably exaggerates differences between layers. The slab's free faces can set its gap. The melt's height is fixed by an assumed volume for each oxide, which the added thickness mostly repeats.", "note": "This is one small glass. Its step scatters from glass to glass by 0.6 to 1.2 V, depending on the layer, so only the mean of many is a prediction. A state's shares are as the DFT code divides it among the atoms, and another division would give other shares.", "zero_of_the_shifts": "The blank only adds HfO₂ to HfO₂, which should shift nothing, yet its vacuum step lies 0.26 ± 0.05 V from that of the stack with no layer, for an unknown cause. So the zero of these shifts is unsure by about that much, and those from the blank were mostly more negative than the measured ones. This layer's mean shift is negative from the blank and positive from the stack with no layer, so the calculation doesn't show which way it moves a threshold.", "threshold_shift_of_all_cells_V": {"mean": -0.222, "standard_error": 0.061, "cells": 125, "mean_from_the_stack_with_no_layer": 0.061}, "r2SCAN": {"vacuum_step_hafnia_less_silica_eV": -1.147, "slab_gap_eV": 2.125, "highest_filled_state_shares": {"O": 0.94, "Si": 0.0, "Hf": 0.05, "Ti": 0.0, "V": 0.01}, "lowest_empty_state_shares": {"O": 0.27, "Si": 0.0, "Hf": 0.05, "Ti": 0.0, "V": 0.68}, "threshold_shift_V": -0.149, "largest_force_left_eV_per_angstrom": 0.058, "dopants": {"Ti": {"effective_coordination_number": 3.78, "oxygen_bond_angstrom": 1.808, "share_of_its_oxygens_on_Si": 0.25, "share_of_its_oxygens_on_Hf": 0.62}, "V": {"effective_coordination_number": 3.88, "oxygen_bond_angstrom": 1.721, "share_of_its_oxygens_on_Si": 0.04, "share_of_its_oxygens_on_Hf": 0.92}}, "Si_O_Si_bridges": 45, "oxygens_on_one_Si": 6, "O_O_bonds": 0}, "structure_from_the_learned_potentials": {"cell_angstrom": [10.5, 10.5, 30.0], "elements": "O O Si O O O O Si O O O Si O O O Si O Si Si O O O O O O O Si O Si Si O O O Si O O Si O Si O Si O O O O Si O O Si O Si O O O O Si O O Si O O Si Si O O Si Si O Si Si O O O O Hf O O O O O O O O O Hf Hf O Hf Hf O O Hf O Hf O O O Hf O Hf Hf O O O O O O Hf Hf O O O Hf Hf O O Hf O Hf O O Hf O O O Hf O O O O Hf Hf O Hf O O O Hf O O O O Hf Hf O O Ti O O O O O Ti O V V O V V O O O O O V O V O O O O", "tags": "100010011000011001001011001001101010111110011001111100111000010011110011221211122212221211122112112121212221221112121211222212211112221121112121111111111111111111111111111", "positions_angstrom": [[6.644, 10.091, 9.343], [10.329, 9.98, 5.575], [3.38, 1.358, 6.278], [6.757, 5.049, 8.472], [0.857, 9.403, 10.014], [6.169, 8.656, 5.774], [4.841, 9.188, 7.957], [3.424, 8.089, 13.031], [3.442, 6.778, 19.557], [3.032, 5.545, 5.349], [8.821, 7.913, 5.65], [7.364, 7.682, 6.318], [7.902, 3.769, 6.503], [6.807, 7.746, 10.461], [2.685, 2.764, 10.263], [0.332, 0.782, 6.393], [10.494, 8.426, 7.683], [3.875, 2.255, 9.312], [10.331, 9.633, 8.772], [9.469, 2.91, 8.499], [0.199, 2.554, 10.487], [4.723, 3.605, 9.099], [4.722, 6.269, 9.787], [4.568, 0.942, 9.96], [10.488, 4.592, 6.794], [1.016, 7.548, 5.384], [9.173, 2.299, 10.002], [3.54, 8.05, 6.012], [9.413, 3.357, 6.938], [5.198, 7.5, 10.764], [9.096, 0.413, 13.774], [0.295, 0.471, 7.996], [9.024, 1.083, 11.15], [10.304, 8.426, 6.053], [4.673, 7.294, 12.303], [1.853, 0.997, 5.957], [0.83, 9.109, 11.616], [0.142, 7.802, 14.629], [1.361, 3.647, 10.462], [8.884, 4.39, 11.68], [9.896, 1.108, 12.556], [9.912, 2.078, 6.071], [6.963, 6.157, 6.014], [6.255, 4.769, 11.054], [1.06, 4.738, 9.314], [3.625, 4.202, 6.116], [1.872, 6.428, 7.515], [2.225, 8.4, 12.019], [7.472, 8.697, 9.297], [4.47, 8.904, 10.404], [5.587, 4.896, 9.584], [0.668, 0.079, 12.333], [3.558, 1.579, 7.885], [3.666, 2.724, 5.426], [1.172, 4.421, 11.866], [5.037, 10.003, 9.374], [10.211, 2.658, 13.127], [4.324, 0.111, 5.811], [2.386, 6.914, 6.031], [5.187, 4.408, 6.483], [7.48, 7.823, 7.917], [9.762, 7.169, 13.407], [4.714, 9.126, 6.355], [2.556, 3.998, 7.339], [10.207, 7.996, 12.059], [10.221, 4.228, 12.616], [7.406, 3.726, 11.484], [3.913, 9.591, 13.5], [6.7, 4.818, 6.86], [1.29, 4.928, 7.751], [10.133, 5.561, 13.527], [8.924, 9.351, 9.475], [6.398, 5.706, 24.586], [1.148, 8.46, 22.826], [8.116, 3.023, 17.264], [1.139, 5.732, 22.634], [8.406, 9.184, 15.912], [7.192, 7.581, 17.479], [3.42, 7.223, 16.892], [4.652, 8.462, 22.814], [4.65, 0.486, 22.629], [6.398, 0.456, 24.582], [6.915, 2.935, 12.779], [2.895, 5.707, 24.58], [9.9, 9.58, 23.123], [8.146, 1.742, 24.219], [0.803, 7.4, 20.152], [8.146, 6.991, 24.216], [10.291, 8.83, 19.291], [3.033, 9.769, 20.961], [1.546, 2.467, 16.777], [4.648, 1.744, 24.212], [4.646, 3.21, 22.823], [4.73, 5.445, 20.544], [4.653, 3.983, 19.185], [9.897, 8.144, 24.651], [3.391, 10.363, 16.132], [8.028, 5.61, 20.469], [6.395, 8.147, 24.638], [4.1, 0.836, 20.539], [4.647, 6.996, 24.207], [6.537, 9.622, 21.008], [6.395, 2.897, 24.647], [8.501, 6.156, 15.948], [1.143, 3.207, 22.823], [9.895, 5.702, 24.586], [8.153, 8.456, 22.826], [1.313, 7.742, 16.149], [9.893, 4.326, 23.116], [9.894, 2.895, 24.644], [6.23, 6.797, 20.177], [9.856, 4.805, 20.919], [6.831, 8.58, 19.39], [2.894, 4.328, 23.116], [2.307, 1.844, 20.728], [2.901, 8.146, 24.637], [1.923, 0.606, 17.353], [9.901, 0.454, 24.595], [1.168, 5.55, 20.465], [5.981, 1.472, 20.312], [2.895, 2.896, 24.643], [2.9, 9.579, 23.112], [8.153, 0.481, 22.638], [4.649, 5.731, 22.63], [8.167, 5.102, 18.425], [1.146, 1.743, 24.215], [2.902, 0.455, 24.58], [2.892, 4.684, 21.064], [0.748, 0.326, 19.018], [4.886, 8.962, 18.619], [3.904, 5.609, 15.326], [6.398, 4.328, 23.117], [8.144, 3.203, 22.823], [1.144, 6.993, 24.215], [1.286, 4.629, 18.621], [8.337, 9.956, 19.077], [8.145, 5.731, 22.634], [7.138, 7.711, 15.253], [0.696, 9.956, 16.152], [10.151, 9.807, 21.036], [1.143, 0.484, 22.634], [8.258, 2.394, 19.115], [6.404, 9.579, 23.112], [7.882, 0.964, 20.41], [7.088, 3.606, 15.538], [6.475, 4.446, 21.035], [9.436, 0.008, 15.524], [10.044, 1.896, 20.929], [5.18, 1.411, 14.627], [8.654, 7.438, 19.658], [8.174, 7.412, 13.601], [5.604, 6.474, 15.365], [5.941, 3.114, 14.309], [8.959, 1.438, 16.492], [0.835, 0.923, 20.778], [3.479, 8.017, 18.397], [1.95, 8.858, 18.1], [4.528, 2.917, 17.9], [8.599, 6.572, 17.515], [4.559, 4.257, 14.053], [6.05, 2.43, 17.505], [5.82, 9.314, 15.342], [10.259, 7.429, 17.508], [2.936, 7.228, 14.333], [4.591, 10.34, 14.916], [3.92, 3.958, 16.679], [1.072, 4.157, 17.007], [7.636, 2.828, 10.151], [3.614, 1.404, 18.447], [1.661, 5.543, 16.038], [9.94, 4.06, 16.781]]}, "structure_after_r2SCAN": {"cell_angstrom": [10.5, 10.5, 30.0], "elements": "O O Si O O O O Si O O O Si O O O Si O Si Si O O O O O O O Si O Si Si O O O Si O O Si O Si O Si O O O O Si O O Si O Si O O O O Si O O Si O O Si Si O O Si Si O Si Si O O O O Hf O O O O O O O O O Hf Hf O Hf Hf O O Hf O Hf O O O Hf O Hf Hf O O O O O O Hf Hf O O O Hf Hf O O Hf O Hf O O Hf O O O Hf O O O O Hf Hf O Hf O O O Hf O O O O Hf Hf O O Ti O O O O O Ti O V V O V V O O O O O V O V O O O O", "tags": "100010011000011001001011001001101010111110011001111100111000010011110011221211122212221211122112112121212221221112121211222212211112221121112121111111111111111111111111111", "positions_angstrom": [[6.653, 10.079, 9.339], [10.329, 9.98, 5.575], [3.38, 1.358, 6.278], [6.757, 5.049, 8.472], [0.87, 9.386, 10.019], [6.169, 8.656, 5.774], [4.841, 9.188, 7.957], [3.522, 8.147, 13.089], [3.721, 6.848, 19.672], [3.032, 5.545, 5.349], [8.821, 7.913, 5.65], [7.364, 7.682, 6.318], [7.902, 3.769, 6.503], [6.827, 7.739, 10.469], [2.709, 2.753, 10.272], [0.332, 0.782, 6.393], [10.494, 8.426, 7.683], [3.891, 2.246, 9.31], [10.331, 9.633, 8.772], [9.469, 2.91, 8.499], [0.236, 2.571, 10.481], [4.723, 3.605, 9.099], [4.736, 6.255, 9.818], [4.584, 0.934, 9.955], [10.488, 4.592, 6.794], [1.016, 7.548, 5.384], [9.211, 2.309, 10.015], [3.54, 8.05, 6.012], [9.413, 3.357, 6.938], [5.22, 7.496, 10.777], [9.258, 0.443, 13.841], [0.295, 0.471, 7.996], [9.082, 1.095, 11.174], [10.304, 8.426, 6.053], [4.725, 7.316, 12.329], [1.853, 0.997, 5.957], [0.904, 9.138, 11.632], [0.322, 7.789, 14.7], [1.401, 3.656, 10.457], [8.961, 4.461, 11.662], [9.975, 1.134, 12.568], [9.912, 2.078, 6.071], [6.963, 6.157, 6.014], [6.289, 4.764, 11.063], [1.079, 4.743, 9.315], [3.625, 4.202, 6.116], [1.872, 6.428, 7.515], [2.303, 8.454, 12.093], [7.484, 8.688, 9.3], [4.487, 8.892, 10.404], [5.602, 4.885, 9.598], [0.755, 0.123, 12.316], [3.558, 1.579, 7.885], [3.666, 2.724, 5.426], [1.237, 4.438, 11.856], [5.048, 9.992, 9.373], [10.266, 2.695, 13.111], [4.324, 0.111, 5.811], [2.386, 6.914, 6.031], [5.187, 4.408, 6.483], [7.48, 7.823, 7.917], [9.9, 7.192, 13.485], [4.714, 9.126, 6.355], [2.556, 3.998, 7.339], [10.301, 8.029, 12.131], [10.288, 4.265, 12.61], [7.484, 3.779, 11.506], [4.05, 9.643, 13.548], [6.7, 4.818, 6.86], [1.29, 4.928, 7.751], [10.232, 5.578, 13.548], [8.932, 9.349, 9.484], [6.67, 5.768, 24.712], [1.42, 8.522, 22.952], [8.359, 3.05, 17.353], [1.411, 5.794, 22.76], [8.626, 9.246, 16.003], [7.474, 7.631, 17.598], [3.583, 7.251, 17.001], [4.924, 8.524, 22.94], [4.922, 0.549, 22.755], [6.67, 0.518, 24.708], [7.08, 3.021, 12.849], [3.167, 5.769, 24.706], [10.172, 9.642, 23.249], [8.418, 1.805, 24.345], [1.064, 7.425, 20.251], [8.418, 7.054, 24.342], [10.551, 8.869, 19.422], [3.318, 9.84, 21.074], [1.79, 2.503, 16.877], [4.92, 1.807, 24.338], [4.918, 3.272, 22.949], [5.005, 5.498, 20.666], [4.91, 4.034, 19.298], [10.169, 8.207, 24.777], [3.627, 10.402, 16.22], [8.302, 5.66, 20.597], [6.667, 8.209, 24.764], [4.368, 0.909, 20.668], [4.919, 7.059, 24.333], [6.804, 9.674, 21.118], [6.667, 2.959, 24.773], [8.743, 6.188, 16.056], [1.415, 3.27, 22.949], [10.167, 5.765, 24.712], [8.426, 8.519, 22.952], [1.528, 7.826, 16.193], [10.165, 4.389, 23.242], [10.166, 2.957, 24.77], [6.507, 6.849, 20.305], [10.126, 4.85, 21.049], [7.087, 8.619, 19.506], [3.166, 4.39, 23.242], [2.557, 1.909, 20.86], [3.173, 8.208, 24.763], [2.163, 0.645, 17.467], [10.173, 0.516, 24.721], [1.435, 5.582, 20.59], [6.251, 1.546, 20.455], [3.167, 2.958, 24.769], [3.172, 9.641, 23.238], [8.425, 0.543, 22.764], [4.921, 5.794, 22.756], [8.42, 5.15, 18.544], [1.418, 1.805, 24.341], [3.174, 0.517, 24.706], [3.168, 4.743, 21.186], [0.99, 0.402, 19.133], [5.164, 8.974, 18.665], [4.108, 5.664, 15.441], [6.67, 4.39, 23.243], [8.416, 3.265, 22.949], [1.416, 7.056, 24.341], [1.549, 4.675, 18.733], [8.601, 9.988, 19.195], [8.417, 5.793, 22.76], [7.338, 7.767, 15.405], [0.943, 9.966, 16.235], [10.44, 9.854, 21.158], [1.415, 0.547, 22.76], [8.52, 2.394, 19.185], [6.676, 9.642, 23.238], [8.143, 1.0, 20.522], [7.303, 3.636, 15.63], [6.746, 4.504, 21.157], [9.672, 0.048, 15.586], [10.292, 1.944, 21.058], [5.336, 1.466, 14.678], [8.925, 7.481, 19.774], [8.322, 7.44, 13.733], [5.8, 6.534, 15.567], [6.139, 3.176, 14.401], [9.214, 1.481, 16.558], [1.093, 0.978, 20.896], [3.724, 8.068, 18.496], [2.216, 8.944, 18.244], [4.768, 2.968, 18.011], [8.872, 6.604, 17.623], [4.783, 4.352, 14.149], [6.29, 2.473, 17.616], [6.031, 9.37, 15.338], [10.509, 7.482, 17.596], [3.103, 7.312, 14.439], [4.774, 10.386, 14.952], [4.156, 4.007, 16.783], [1.314, 4.194, 17.12], [7.686, 2.842, 10.201], [3.85, 1.46, 18.558], [1.881, 5.548, 16.121], [10.174, 4.096, 16.924]]}, "run_times": ["melt and quench of 2 cells with the learned potential PET-MAD, 64 runs (171 atoms): 2,806 to 5,474 s each on 4 vCPUs (AMD EPYC, Intel Xeon).", "r²SCAN relaxation, 127 runs (171 atoms): 115 to 875 s each on 16 vCPUs (AMD EPYC, Intel Xeon).", "HSE06 single point, 4 runs (171 atoms): 516 to 1,240 s each on 16 vCPUs (AMD EPYC, Intel Xeon)."]}